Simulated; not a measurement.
{"formula": "C10H6CuN6O8", "space_group": "P-1", "property": "magnetic ground state among collinear orders", "method": {"name": "r²SCAN+rVV10", "program": "dft", "known_error": "On insulators without a U in our tests, it told rightly whether a magnet has a net moment or is an antiferromagnet in 124 of 135, missed measured ordered moments by 0.4 μB on average, and gave an order to 9 of 22 that really have none. Its competing phases and elements may have used any of our builds. Put on one zero, their energies agreed within 0.13 meV per atom in nine of ten, but about one magnetic run in fifty ended in another state."}, "notes": ["The moments are spins alone, and a site's is that within a sphere whose radius is about 0.4 of its atom's shortest bond.", "A label such as O1 counts that element's sites, in the structure's order.", "Without a U, the gap in r²SCAN+rVV10 of a compound with moments on an open d shell can be several times too narrow."], "caution": "Some of these results are doubtful; see the notes after them.", "values": {"magnetic_order": "antiferromagnetic", "kind_of_order_is_decided_in_this_method": true, "net_moment_μB_per_formula_unit": 0.0, "site_moments_μB": {"Cu": [0.68, -0.68], "O1": [0.05, -0.05], "O3": [0.05, -0.05], "O6": [0.05, -0.05], "O7": [0.05, -0.05]}, "list_of_orders": [{"order": "spins opposed in all of the Cu–Cu pairs at 2.56 Å, none at 6.86 Å, all at 7.28 Å and none at 9.66 Å", "energy_meV_per_magnetic_atom": -24}, {"order": "spins opposed in all of the Cu–Cu pairs at 2.56 Å, none at 6.86 Å, all at 7.28 Å and all at 9.66 Å", "energy_meV_per_magnetic_atom": -24}, {"order": "spins opposed in all of the Cu–Cu pairs at 2.56 Å, all at 6.86 Å, all at 7.28 Å and none at 9.66 Å", "energy_meV_per_magnetic_atom": -24}, {"order": "the ground state's order (spins opposed in all of the Cu–Cu pairs at 2.56 Å, all at 6.86 Å, all at 7.28 Å and all at 9.66 Å)", "energy_meV_per_magnetic_atom": -24}, {"order": "parallel spins", "energy_meV_per_magnetic_atom": 0}]}, "structure": {"cell": {"a": 7.843, "b": 8.633, "c": 10.803, "alpha": 104.24, "beta": 104.03, "gamma": 106.09}, "sites": [["Cu", "2i", 0.0953, 0.1322, 0.4789], ["C", "2i", 0.2052, 0.8361, 0.4385], ["C", "2i", 0.214, 0.1232, 0.744], ["C", "2i", 0.2486, 0.5021, 0.4723], ["C", "2i", 0.3021, 0.0971, 0.9739], ["C", "2i", 0.3401, 0.758, 0.3941], ["C", "2i", 0.3468, 0.1837, 0.8863], ["C", "2i", 0.3516, 0.6468, 0.947], ["C", "2i", 0.3881, 0.7342, 0.8594], ["C", "2i", 0.4354, 0.1408, 0.0994], ["C", "2i", 0.4809, 0.6835, 0.0731], ["O", "2i", 0.0766, 0.7523, 0.4722], ["O", "2i", 0.0452, 0.5017, 0.8039], ["O", "2i", 0.0843, 0.9801, 0.7067], ["O", "2i", 0.142, 0.4225, 0.9753], ["O", "2i", 0.244, 0.9242, 0.1474], ["O", "2i", 0.2399, 0.9871, 0.4375], ["O", "2i", 0.2471, 0.2174, 0.6735], ["O", "2i", 0.4771, 0.9262, 0.7069], ["N", "2i", 0.1651, 0.5135, 0.9057], ["N", "2i", 0.246, 0.3445, 0.4288], ["N", "2i", 0.3045, 0.3317, 0.32], ["N", "2i", 0.3076, 0.5839, 0.3922], ["N", "2i", 0.3421, 0.4748, 0.2973], ["N", "2i", 0.3964, 0.04, 0.1873], ["H", "2i", 0.1679, -0.0053, 0.9426], ["H", "2i", 0.2066, 0.5556, 0.5555], ["H", "2i", 0.2817, 0.7101, 0.7651], ["H", "2i", 0.3269, 0.7582, 0.2915], ["H", "2i", 0.4458, 0.6134, 0.1396], ["H", "2i", 0.4831, 0.8402, 0.4604]], "relaxed_in": "r²SCAN+rVV10", "starting_structure": "a measured one from the Crystallography Open Database"}, "ground_state": {"method": "r²SCAN+rVV10", "program": "dft", "energy_above_hull_meV_per_atom": 438}, "notes_on_the_results": {"notes": ["By their coarse meshes of k-points, the list's energies can be several meV off.", "Its volume ends 7% smaller than in the measured structure from which it began. The calculation leaves out thermal and zero-point expansion.", "Spins are opposed in all of the Cu–Cu pairs at 2.57 Å. The spins form alternating (1 1 −1) layers, 2.5 Å apart.", "This is the lowest state found from 17 collinear starts. The list's distances and energies, per Cu, are from rougher runs with fewer k-points, on the structure relaxed from parallel spins. With the two compared states relaxed and with the full k-points, this state lies 24 meV per Cu below parallel spins. The list leaves out further states, from −24 up."]}}